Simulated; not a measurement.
{"formula": "La2IrS", "space_group": "R-3m", "property": "relaxed structure and formation energy", "method": {"name": "r²SCAN+rVV10", "program": "our DFT code"}, "notes": ["A learned potential took the relaxation's first steps, and DFT finished it. No distortion of lower symmetry was looked for, except any that an order of spins or orbitals brings, so the crystal may be unstable against one.", "The values with spin–orbit coupling rest on a further run, with no atom moved. All the others leave it out. In our tests on six compounds, our DFT code and VASP differed by 0.01 eV per atom on average in the coupling's effect on the formation energy.", "The hull is built from a list of measured and predicted phases of these elements, in the same method. Most of those were relaxed by a learned potential and then loosely by DFT, which in a few left the potential's cell as it was.", "In our tests the cohesive energies of 22 transition metals missed by 0.4 eV per atom on average, and a compound carries its elements' errors in proportion.", "The states at the Fermi level are averaged over about 0.1 eV.", "The formation energy is relative to double hcp La, fcc Ir and orthorhombic S₈.", "Our list of phases has no other structure of this formula, so none was compared."], "structure": {"cell": {"a": 4.119, "c": 21.319}, "sites": [["La", "6c", 0, 0, 0.2552], ["Ir", "3a", 0, 0, 0], ["S", "3b", 0, 0, 0.5]], "relaxed_in": "r²SCAN+rVV10", "before_relaxation": {"source": "a calculated one from the Alexandria database", "space_group": "R-3m", "cell": {"a": 4.142, "c": 21.466}, "sites": [["La", "6c", 0, 0, 0.2549], ["Ir", "3a", 0, 0, 0], ["S", "3b", 0, 0, 0.5]]}}, "values": {"formation_energy_eV_per_atom": -1.547, "energy_above_hull_meV_per_atom": 60, "cohesive_energy_eV_per_atom": 6.33, "band_gap_eV": 0.0, "states_at_fermi_level_per_eV_per_atom": 0.59, "unenhanced_sommerfeld_coefficient_mJ_per_K2_per_mol_of_atoms": 1.38, "density_g_per_cm3": 7.98, "volume_Å3_per_atom": 26.11, "magnetic_order": "none", "formation_energy_with_spin_orbit_eV_per_atom": -1.517, "band_gap_with_spin_orbit_eV": 0.0, "states_at_fermi_level_with_spin_orbit_per_eV_per_atom": 0.61, "dimensions_of_bonding": 3, "is_polar": false, "nearest_neighbours_Å": {"La–Ir": 2.9, "La–S": 3.04}, "neighbours": {"La": "3 Ir at 2.90 Å and 3 S at 3.04 Å", "Ir": "6 La at 2.90 Å [octahedron]", "S": "6 La at 3.04 Å [SLa₆ octahedron, angles 85 to 95°]"}, "lowest_mixture_of_other_formulas": [{"formula": "LaIr", "space_group": "P6_3/mmc", "share_of_atoms": 0.5, "formation_energy_eV_per_atom": -0.748, "structure_is_from": "Alexandria"}, {"formula": "LaS", "space_group": "Fm-3m", "share_of_atoms": 0.5, "formation_energy_eV_per_atom": -2.466, "structure_is_from": "the Materials Project"}], "energy_above_that_mixture_meV_per_atom": 60}, "notes_on_the_results": {"notes": ["Through its 3 S, La shares edges with 3 La, and corners with 9 La (La–S–La 85 to 180°). That count leaves out Ir.", "No lower state came from starting with parallel spins. The first, coarse run had moments, which died in the relaxation."], "on_the_method": {"known_error": "On compounds with a large volume per atom in our tests, it missed measured formation enthalpies by 0.06 eV per atom and volumes by 1.7% on average. Its competing phases and elements may have used any of our builds. Put on one zero, their energies agreed within 0.13 meV per atom in nine of ten, but about one magnetic run in fifty ended in another state."}}, "run_times": {"relaxation_and_ground_state": ["The learned potential PET-MAD, first guess at the structure, which DFT may not use (4 atoms): 9 s on 4 vCPUs (AMD EPYC).", "Our DFT code, r²SCAN+rVV10 single point, 4 runs (4 atoms): from 5 s (338 k-points, light settings) to 8 s (338 k-points, spin-polarised, light settings) on 4 vCPUs (AMD EPYC), summing to 29 s.", "Our DFT code, r²SCAN+rVV10 relaxation, 2 runs (4 atoms): 8 s (392 k-points, spin-polarised, 4 steps) and 13 s (2,048 k-points, 5 steps) on 16 vCPUs (AMD EPYC).", "Our DFT code, r²SCAN+rVV10 single point with band energies (4 atoms, 500 k-points, bands at 213 k-points): 11 s on 4 vCPUs (AMD EPYC).", "Our DFT code, r²SCAN+rVV10 single point with density of states (4 atoms, 1,372 k-points): 17 s on 4 vCPUs (AMD EPYC).", "Our DFT code, r²SCAN+rVV10+SOC single point with density of states (4 atoms, 1,372 k-points): 15 s on 16 vCPUs (AMD EPYC).", "Together these used 14 vCPU-minutes."]}}